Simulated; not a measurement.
{"formula": "CaSnTeO6", "space_group": "P-31c", "property": "Bader charges", "method": {"name": "r²SCAN, with Bader's analysis of the density", "program": "our DFT code", "known_error": "In our tests on over 100 crystals, our DFT code's and VASP's mean charges of an element differed by 0.01 e in the median, and by about 0.3 e at most, in perchlorates, where our DFT code's match a calculation with all the electrons."}, "notes": ["A Bader charge is not an oxidation state: in a salt it's usually smaller, and in an alloy it also counts how the atoms share the space.", "Our own script averages the atoms' charges, and gives any maximum of the density on a bond between two like atoms of a non-metal or metalloid to those atoms.", "The values leave out spin–orbit coupling.", "The remaining notes are on the crystal's structure and ground state.", "The gap in r²SCAN is typically 20 to 30% too narrow, by our tests."], "values": {"mean_charges_e": {"Ca": 1.69, "Sn": 2.57, "Te": 3.42, "O": -1.28}, "mean_basin_volumes_Å3": {"Ca": 12.5, "Sn": 10.1, "Te": 8.5, "O": 15.0}}, "structure": {"cell": {"a": 5.285, "c": 9.99}, "sites": [["Ca", "2b", 0, 0, 0], ["Sn", "2c", "1/3", "2/3", 0.25], ["Te", "2d", "2/3", "1/3", 0.25], ["O", "12i", 0.0191, 0.3767, 0.6413]], "relaxed_in": "r²SCAN", "starting_structure": "a calculated one from the Alexandria database"}, "ground_state": {"method": "r²SCAN", "program": "our DFT code", "energy_above_hull_meV_per_atom": 0, "magnetic_order": "none"}, "run_times": {"this_property": ["Our DFT code, r²SCAN single point with Bader charges (18 atoms, 196 k-points): 19 s on 4 vCPUs (AMD EPYC)."]}}